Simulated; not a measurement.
{"step": "CHNH* → CH* + NH*", "face": "W(110)", "about": "Part of a network of reactions for the thermal atomic layer deposition of W on itself. The slab was cut from the crystal at rev-vdW-DF2's lattice (a = 3.172 Å), and is 6.7 Å thick, with its lowest 50% of atoms held. In rev-vdW-DF2's tests of this slab with Cl, CO and an adatom, a finer k-mesh than the energies' moved an energy of adsorption by up to 0.04 eV (2.1%), a wider cell (where the site was the same) by 0.010 eV (0.5%), and more held layers by 0.02 eV (0.8%), where the percentages are of those energies' mean size.", "method": "Plane-wave PAW DFT in our DFT code. rev-vdW-DF2 made the structures and vibrations, from starts that learned potentials proposed, and r²SCAN+rVV10, optB88-vdW and RPBE are single points on those structures. optB88-vdW is close kin to rev-vdW-DF2, so their agreement shows little, and RPBE has no dispersion, so it binds large fragments too weakly. A star marks what is adsorbed. Each fragment is alone in its cell on a clean face, where a film that grows is crowded and rough. Energies are electronic, with no zero-point energy unless they say so. The slab is W64, with its lowest 32 atoms held, in a cell of 1.14 nm² by 22.5 Å, with a dipole correction. Its k-mesh is 3×3 for structures and 3×3 for energies, which are extrapolated from a Gaussian smearing of 0.2 eV. Each energy had a search for lower electronic states. rev-vdW-DF2's also tested for a magnet, and the other methods have spin only where it found one. Wavenumbers are with the slab held still, so by the reduced mass the stretch of a bond to one of its atoms is too low, by up to about half where that atom is much the lighter. Reactants and products are each at their lowest found, and apart, from runs that aren't among those timed here. Atoms count as bonded within 1.22 times the sum of their covalent radii plus 0.1 Å, and hollows of different stacking aren't told apart.", "search": "The learned potential PET-MAD began 18 scans and 40 guesses with the bonds half made, and refined the lowest, which it also tried at 24 other places. Another learned potential climbed from 32 copies of the lowest tops. DFT tried 2 of the lowest paths, and a lower one may exist. Moves between sites and conformers are taken to be faster than the step. One calculator jumped between all these structures, which is the likely cause of any warning on its trajectory's energy.", "known_errors": ["Against 15 barriers of small molecules on Ru, Rh, Ir and NiAl, derived from measurements (three are those of functionals that match molecular beams, one of them RPBE), the mean absolute error was 0.41 eV (46% of the mean size) in rev-vdW-DF2, 0.50 (55%) in r²SCAN+rVV10, 0.35 (39%) in optB88-vdW and 0.16 (18%) in RPBE. On average rev-vdW-DF2 put the 7 from the gas 0.56 eV (77%) too low, the 5 splittings on the surface 0.29 eV (31%) too low and the 3 recombinations 0.28 eV (22%) too high. In rev-vdW-DF2, 29 differences between them of over 0.2 eV (0.87 on average) were 58% off, and 86% had the right sign. So rev-vdW-DF2 missed our pass mark (0.2 eV and 25%, with differences under 50% off and 85% right in sign). RPBE met it. Trends between faces are barely tested. No measured case had a halogen, a precursor or a large ligand, or was on Mo or a silicide.", "A random 162 steps were searched again on PET-MAD alone, about three times as hard and from another seed. In rev-vdW-DF2 its top was over 0.1 eV lower (about 14% of a typical barrier) in 24, and that much higher in 11. Only 10 of the lower ones were converged saddles that lead to the products, and those were at most 0.5 eV lower.", "As a test of the program alone, VASP made r²SCAN+rVV10 single points on the same structures for 1099 steps of smaller fragments without spin. Its barriers differed from our DFT code's by a mean 0.004 eV (0.6% of their mean size), and by at most 0.03."], "outcome": "The top is a saddle that was converged on DFT's forces, with a negative curvature along its mode. DFT relaxations from its two sides gave the structures before and after it. Those could stop at 0.05 eV/Å, so either may be a shelf and no true minimum.", "top_above_the_reactants_eV": {"rev-vdW-DF2": 0.51, "r²SCAN+rVV10": 0.57, "optB88-vdW": 0.47, "RPBE": 0.53, "range": "0.10 eV, 19% of their mean size (0.10 eV without RPBE)"}, "reaction_energy_eV": {"rev-vdW-DF2": -1.36, "r²SCAN+rVV10": -1.49, "optB88-vdW": -1.39, "RPBE": -1.37, "range": "0.13 eV, 9% of their mean size (0.13 eV without RPBE)", "signs": "agree"}, "rates": {"about": "By transition-state theory, at kT/h over the highest in free energy of the top and the two sides, with no tunnelling, diffusion or count of equivalent paths. Where two fragments meet, a constant is per site, and is to be multiplied by both coverages. The adsorbate's atoms vibrate harmonically on a rigid slab, with imaginary modes and those under 50 cm⁻¹ raised to that, which understates the entropy of what is loosely bound.", "°C": [200, 300, 400], "forward": {"rev-vdW-DF2_zero_point_change_to_the_top_eV": -0.07, "rev-vdW-DF2_prefactor_over_the_top_at_300_°C_per_s": "5.9e+12", "log10_rate_constant_per_s": {"rev-vdW-DF2": [8.0, 8.9, 9.5], "r²SCAN+rVV10": [7.4, 8.4, 9.1], "optB88-vdW": [8.5, 9.3, 9.8], "RPBE": [7.8, 8.7, 9.4], "range": [1.1, 0.9, 0.7], "range_without_RPBE": [1.1, 0.9, 0.7]}}, "backward": {"rev-vdW-DF2_zero_point_change_to_the_top_eV": 0.01, "rev-vdW-DF2_prefactor_over_the_top_at_300_°C_per_s": "6.5e+12", "log10_rate_constant_per_s": {"rev-vdW-DF2": [-7.3, -3.7, -1.3], "r²SCAN+rVV10": [-9.2, -5.3, -2.6], "optB88-vdW": [-7.1, -3.6, -1.1], "RPBE": [-7.5, -3.9, -1.4], "range": [2.1, 1.7, 1.5], "range_without_RPBE": [2.1, 1.7, 1.5]}}}, "in_rev-vdW-DF2": {"apart": {"CHNH*": "C to 3 W; N to 3 W", "CH*": "C to 4 W", "NH*": "N to 3 W"}, "along_the_path": {"before": {"eV_against_the_top_on_the_structures_mesh": -0.51, "parting_C1–N3_Å": 1.43, "bonded": "C to 3 W; N to 3 W"}, "top": {"eV_against_the_top_on_the_structures_mesh": 0.0, "parting_C1–N3_Å": 1.91, "bonded": "C to 2 W; N to 3 W"}, "after": {"eV_against_the_top_on_the_structures_mesh": -1.85, "parting_C1–N3_Å": 3.32, "bonded": "C to 4 W; N to 3 W"}}, "at_the_top": {"bonds_to_the_slab_Å": {"C1–W(s)": [2.07, 2.08], "N3–W(s)": [2.09, 2.1, 2.37]}, "own_bonds_Å": {"C1–H2": 1.1, "N3–H4": 1.02}, "bader_charge_e": -1.41, "bader_charges_e": {"C1": -0.68, "H2": 0.07, "N3": -1.2, "H4": 0.4}, "work_function_eV": {"clean": 5.02, "with_it": 4.6}, "d_band_centre_of_the_bonded_atoms_when_clean_eV": 0.0, "largest_move_of_a_slab_atom_Å": 0.11, "wavenumbers_cm-1": "435i 192 330 416 520 598 649 731 870 964 3024 3382", "structure_Å": "C1 0.00 0.00 1.53; H2 -0.08 0.08 2.63; N3 1.01 -1.62 1.43; H4 1.19 -1.72 2.44; W(s) -1.42 0.26 0.04; W(s) 1.46 0.28 0.09; W(s) -0.45 -2.33 0.10; W(s) 2.38 -2.34 0.03"}}, "run_times": ["a search for a fragment's poses with the learned potential PET-MAD (68 atoms): 136 s on 16 vCPUs (Intel Xeon).", "a search for a step's saddles with the learned potential PET-MAD (68 atoms): 500 s on 16 vCPUs (Intel Xeon).", "rev-vdW-DF2 search for a saddle and its ends in our DFT code, with the learned potential PET-MAD choosing the steps (68 atoms): 857 s on 16 vCPUs (AMD EPYC).", "rev-vdW-DF2 relaxation of a slab in our DFT code (64 atoms): 78 s on 16 vCPUs (Intel Xeon).", "rev-vdW-DF2 single point on a slab in our DFT code, with a search for lower electronic states, 3 runs (64 to 68 atoms): 35 to 363 s each on 16 vCPUs (AMD EPYC, Intel Xeon).", "r²SCAN+rVV10 single point on a slab in our DFT code, with a search for lower electronic states, 2 runs (64 to 68 atoms): 145 to 196 s each on 16 vCPUs (AMD EPYC, Intel Xeon).", "optB88-vdW single point on a slab in our DFT code, with a search for lower electronic states, 2 runs (64 to 68 atoms): 75 to 176 s each on 16 vCPUs (AMD EPYC, Intel Xeon).", "RPBE single point on a slab in our DFT code, with a search for lower electronic states, 2 runs (64 to 68 atoms): 36 to 39 s each on 16 vCPUs (AMD EPYC).", "searches for saddles and their ends with a learned potential, and not DFT (68 atoms): 11 s on one shared H100.", "rev-vdW-DF2 force constants of an adsorbate by finite differences in our DFT code (68 atoms): 854 s on 16 vCPUs (AMD EPYC)."]}